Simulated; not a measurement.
{"reaction": "ZnH(tBu) → Zn + isobutane", "what": "Reductive elimination of H–tBu from (tert-butyl)hydridozinc, in the gas", "ligands": {"tBu": "tert-butyl"}, "about": "Each species is calculated as one uncharged molecule in vacuum, in its lowest form found, whatever its form in a real solid, liquid or vapour. Molecules are chosen to fill series, and some have never been made.", "series": ["Reductive elimination of H–tBu from MH(tBu), in the gas", "Reductive elimination of H–X from ZnHX, in the gas"], "method": {"program": "The DFT code, in Gaussian basis sets, with all electrons and scalar relativity (X2C).", "structures": "Shapes, conformers and spins were searched with the learned potential OrbMol-v2. The lowest few of each spin were then relaxed in PBE0-D3(BJ), which also gave the harmonic vibrations. That used x2c-TZVPPall on C and H, and the energies' basis on other atoms.", "energies": "Single points on those structures, each with a search for lower electronic states, in x2c-TZVPPall (quadruple zeta from K on) with added diffuse functions, and with no counterpoise correction. Open shells are unrestricted, and so is a singlet where that lowers it. Each species has the spin that is lowest in ωB97M-V, which is the main method. ωB97M(2) is a double hybrid.", "CCSD(T)": "On restricted Hartree–Fock orbitals, in x2c-TZVPPall, plus MP2's change on going to x2c-QZVPPall with added diffuse functions. Hf to Hg instead have cc-pwCVTZ-PP and cc-pwCVQZ-PP, with core potentials. The valence is correlated, with any shells just under it, and the rest is frozen. It isn't extrapolated to a complete basis.", "thermal_terms": "An ideal gas at 1 bar, of rigid rotors with PBE0-D3(BJ)'s unscaled harmonic vibrations. The entropy of modes under about 100 cm⁻¹ is damped by Grimme's formula. Only one conformer counts, so entropies and free energies of floppy molecules are rough. All the methods share these terms, and the spin–orbit shift.", "charges_and_bond_orders": "Intrinsic charges and spin populations come from the DFT code's own form of intrinsic atomic orbitals, and bond orders are Wiberg–Mayer indices in similar orbitals.", "spin_orbit_coupling": "Only degenerate radicals' first-order lowering is counted, from their PBE0 orbitals, or for a free atom from the DFT code's built-in PBE atom."}, "check_against_measurements": "This reaction counts as unchecked, as the check had too few cases like it. On 16 measured enthalpies of reductive elimination (of H2, CH4, SiH4 or a halogen, mostly from groups 13 and 14), ωB97M-V is off by a mean of 11 kJ/mol (3.7%), and passes the marks that were set beforehand.", "check_of_the_search": "Of 139 random reactions that were searched again, with 2.5 times the effort and other random starts, 0 of 263 species and 2 of 32 saddles came out over 4 kJ/mol lower. The largest fall in a barrier was 41 kJ/mol (13%). The reaction enthalpies moved by a mean of 0.1 kJ/mol (0.04%). That leaves out 1 whose repeat hadn't ended.", "products_less_reactants": {"enthalpy_at_298_K_kJ_per_mol": {"ωB97M-V": -60.8, "PBE0-D3(BJ)": -58.4, "r²SCAN-D4": -42.2, "ωB97M(2)": -55.7, "CCSD(T)": -45.6}, "agreement": "The 5 values agree on its sign. They span 19 kJ/mol, or 31% of ωB97M-V's.", "its_parts_kJ_per_mol": {"ωB97M-V electronic energy": -75.2, "spin–orbit shift": 0.0, "PBE0-D3(BJ) zero-point energy": 13.3, "heating to 298 K": 1.1}, "PBE0-D3(BJ)_entropy_at_298_K_J_per_mol_K": 111, "ωB97M-V_Gibbs_energy_at_1_bar_kJ_per_mol": {"298 K": -94, "500 K": -116, "700 K": -137}, "D3(BJ)_dispersion's_part_of_PBE0's_value_kJ_per_mol": 8.0}, "barrier": {"path": "One step, in the reactant's spin, in which a hydrogen moves from the centre to the ligand, which leaves. No other mechanism was searched, and one may be faster.", "no_result": "The learned potential OrbMol-v2 found a saddle point, but neither PBE0-D3(BJ) nor ωB97M-V gave one from it that joins these reactants and products. That doesn't show that there is none."}, "species": [{"species": "ZnH(tBu)", "name": "(tert-butyl)hydridozinc", "formula": "C4H10Zn", "spin": "singlet", "starts_relaxed": {"by the learned potential": 24, "by DFT, until clearly higher": 1}, "in_PBE0-D3(BJ)": {"bonds_to_the_centre": [{"ligand": "H", "count": 1, "distances_Å": {"Zn–H": 1.532}, "bond_order": 0.53, "relaxed_force_constant_N_per_m": 213, "ligand's_intrinsic_charge_e": -0.51}, {"ligand": "tBu", "count": 1, "distances_Å": {"Zn–C": 1.963}, "bond_order": 0.47, "relaxed_force_constant_N_per_m": 202, "ligand's_intrinsic_charge_e": -0.55}], "angles_degrees": {"C–Zn–H": [180]}, "centre's_charge_e": {"intrinsic": 1.06, "Bader": 0.76}, "dipole_moment_D": 0.41, "highest_filled_level_eV": -6.6, "orbital_gap_eV": 6.14, "zero_point_energy_kJ_per_mol": 332.1, "entropy_at_298_K_J_per_mol_K": 343, "strongest_harmonic_infrared_bands_[cm⁻¹,km/mol]": [[488, 123], [1911, 321], [2986, 181], [3066, 86], [3099, 87]], "atoms_Å": "Zn 0.000 0.000 0.000; H -0.366 -0.869 1.207; C 1.576 2.094 -1.162; C 0.471 1.114 -1.546; C -0.752 1.900 -2.011; C 0.962 0.233 -2.691; H 2.489 1.586 -0.841; H 1.843 2.722 -2.025; H 1.271 2.770 -0.358; H -1.572 1.247 -2.322; H -1.136 2.569 -1.236; H -0.494 2.527 -2.878; H 1.227 0.854 -3.560; H 1.855 -0.338 -2.422; H 0.201 -0.477 -3.025"}}, {"species": "Zn", "name": "zinc atom", "formula": "Zn", "spin": "singlet", "spins_tried": ["singlet", "triplet"], "in_PBE0-D3(BJ)": {"dipole_moment_D": 0.0, "highest_filled_level_eV": -6.69, "orbital_gap_eV": 6.14, "zero_point_energy_kJ_per_mol": 0.0, "entropy_at_298_K_J_per_mol_K": 161, "atoms_Å": "Zn 0.000 0.000 0.000"}}, {"species": "isobutane", "name": "isobutane", "formula": "C4H10", "smiles": "CC(C)C", "spin": "singlet"}], "run_times": ["search over shapes, conformers and spins, with the learned potential OrbMol-v2, 2 runs (14 to 15 atoms): 19 to 52 s each on 4 vCPUs (AMD EPYC).", "PBE0-D3(BJ) relaxations and vibrations, in the DFT code, 3 runs (1 to 15 atoms): 7 to 149 s each on 4 vCPUs (AMD EPYC).", "single points in four functionals, with PBE0's charges and bond orders, in the DFT code, 3 runs (1 to 15 atoms): 11 to 147 s each on 4 vCPUs (AMD EPYC).", "CCSD(T) in a triple-zeta basis, and MP2 in a quadruple-zeta one, in the DFT code, 2 runs (14 to 15 atoms): 26 to 146 s each on 16 vCPUs (AMD EPYC).", "CCSD(T) in a triple-zeta basis, and MP2 in a quadruple-zeta one, in the DFT code (1 atoms): 3 s on 4 vCPUs (AMD EPYC).", "search for the saddle point, with the learned potential OrbMol-v2 (15 atoms): 302 s on 4 vCPUs (Intel Xeon).", "PBE0-D3(BJ) saddle search and vibrations, in the DFT code (15 atoms): 283 s on 4 vCPUs (AMD EPYC).", "ωB97M-V saddle search, relaxations and vibrations, in the DFT code (15 atoms): 661 s on 8 vCPUs (AMD EPYC)."]}